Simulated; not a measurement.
{"formula": "Sr2Pd4Sb3P", "space_group": "P-4m2", "property": "relaxed structure and formation energy", "method": {"name": "r²SCAN", "program": "dft", "known_error": "On compounds other than oxides and halides in our tests, it missed measured formation enthalpies by 0.06 eV per atom and volumes by 1.6% on average. Its competing phases and elements may have used any of our builds. Put on one zero, their energies agreed within 0.13 meV per atom in nine of ten, but about one magnetic run in fifty ended in another state."}, "notes": ["A learned potential took the relaxation's first steps, and DFT finished it. No distortion of lower symmetry was looked for, except any that an order of spins or orbitals brings, so the crystal may be unstable against one.", "The values with spin–orbit coupling rest on a further run, with no atom moved. All the others leave it out.", "The hull is built from a list of measured and predicted phases of these elements, in the same method. Most of those were relaxed by a learned potential and then loosely by DFT, which in a few left the potential's cell as it was.", "In our tests the cohesive energies of 22 transition metals missed by 0.4 eV per atom on average, and a compound carries its elements' errors in proportion.", "The states at the Fermi level are averaged over about 0.1 eV.", "A label such as Pd1 counts that element's sites, in the structure's order.", "Our list of phases has no other structure of this formula, so none was compared."], "structure": {"cell": {"a": 4.606, "c": 10.495}, "sites": [["Sr", "2g", 0, 0.5, 0.2549], ["Pd", "1a", 0, 0, 0], ["Pd", "1b", 0.5, 0.5, 0], ["Pd", "2g", 0, 0.5, 0.6145], ["Sb", "1c", 0.5, 0.5, 0.5], ["Sb", "2g", 0, 0.5, 0.8677], ["P", "1d", 0, 0, 0.5]], "relaxed_in": "r²SCAN", "before_relaxation": {"source": "a calculated one from the Alexandria database", "space_group": "P-4m2", "cell": {"a": 4.636, "c": 10.529}, "sites": [["Sr", "2g", 0, 0.5, 0.2546], ["Pd", "1a", 0, 0, 0], ["Pd", "1b", 0.5, 0.5, 0], ["Pd", "2g", 0, 0.5, 0.6141], ["Sb", "1c", 0.5, 0.5, 0.5], ["Sb", "2g", 0, 0.5, 0.8669], ["P", "1d", 0, 0, 0.5]]}}, "values": {"formation_energy_eV_per_atom": -0.801, "energy_above_hull_meV_per_atom": 48, "cohesive_energy_eV_per_atom": 3.9, "band_gap_eV": 0.0, "states_at_fermi_level_per_eV_per_atom": 0.45, "unenhanced_sommerfeld_coefficient_mJ_per_K2_per_mol_of_atoms": 1.05, "density_g_per_cm3": 7.44, "volume_Å3_per_atom": 22.26, "magnetic_order": "none", "formation_energy_with_spin_orbit_eV_per_atom": -0.797, "band_gap_with_spin_orbit_eV": 0.0, "states_at_fermi_level_with_spin_orbit_per_eV_per_atom": 0.45, "dimensions_of_bonding": 3, "is_polar": false, "nearest_neighbours_Å": {"Pd–P": 2.6, "Pd–Sb": 2.6, "Sr–Sb": 3.45}, "neighbours": {"Sr": "6 Sb (2 at 3.45 and 4 at 3.50 Å), 2 P at 3.45 Å and 8 Pd at 3.53 Å [1 more Sb at 4.06 Å]", "Pd1 and Pd2": "4 Sb at 2.69 Å, 4 Pd at 3.26 Å and 4 Sr at 3.53 Å", "Pd3": "3 Sb (2 at 2.60 and 1 at 2.66 Å), 2 P at 2.60 Å and 4 Sr at 3.53 Å", "Sb1": "4 Pd at 2.60 Å and 4 Sr at 3.45 Å", "Sb2": "5 Pd (1 at 2.66 and 4 at 2.69 Å) and 4 Sr at 3.50 Å [1 more Sr at 4.06 Å]", "P": "4 Pd at 2.60 Å and 4 Sr at 3.45 Å [distorted PPd₄Sr₄ triangular dodecahedron]"}, "lowest_mixture_of_other_formulas": [{"formula": "SrPd2Sb2", "space_group": "P4/nmm", "share_of_atoms": 0.75, "formation_energy_eV_per_atom": -0.828, "structure_is_from": "the Materials Project"}, {"formula": "Sr2Pd4P3", "space_group": "I-4m2", "share_of_atoms": 0.113, "formation_energy_eV_per_atom": -0.967, "structure_is_by_analogy": true}, {"formula": "Sr2Pd3P3", "space_group": "Immm", "share_of_atoms": 0.1, "formation_energy_eV_per_atom": -1.006, "structure_is_from": "the Materials Project"}, {"formula": "PdP2", "space_group": "C2/c", "share_of_atoms": 0.037, "formation_energy_eV_per_atom": -0.497, "structure_is_from": "the Materials Project"}], "energy_above_that_mixture_meV_per_atom": 48}, "notes_on_the_results": {"notes": ["The formation energy is relative to fcc Sr (ferromagnetic in r²SCAN, unlike the real metal; the moments lower that metal by about 8 meV per Sr atom), fcc Pd (ferromagnetic in r²SCAN, unlike the real metal; the moments lower that metal by about 10 meV per Pd atom), rhombohedral Sb and black P (measured enthalpies usually start from red P or else from white P, which lies higher).", "No lower state came from starting with parallel or opposed spins."]}, "run_times": {"relaxation_and_ground_state": ["The learned potential PET-MAD, first guess at the structure, which DFT may not use (10 atoms): 13 s on 4 vCPUs (AMD EPYC).", "r²SCAN single point, 8 runs: from 12 s (10 atoms, 144 k-points, light settings) to 55 s (20 atoms, 72 k-points, spin-polarised, light settings) on 4 vCPUs (AMD EPYC), summing to 3.3 min.", "r²SCAN single point, 2 runs (20 atoms, 72 k-points, spin-polarised, light settings): 23 to 27 s each on 16 vCPUs (AMD EPYC).", "r²SCAN relaxation (10 atoms, 192 k-points, 5 steps): 8 s on 16 vCPUs (AMD EPYC).", "r²SCAN single point with band energies (10 atoms, 196 k-points, bands at 121 k-points): 17 s on 16 vCPUs (AMD EPYC).", "r²SCAN single point with density of states (10 atoms, 147 k-points, 1,176-point k-mesh for the density of states): 17 s on 16 vCPUs (AMD EPYC).", "r²SCAN+SOC single point with density of states (10 atoms, 147 k-points, 1,176-point k-mesh for the density of states): 48 s on 16 vCPUs (AMD EPYC).", "Together these used 51 vCPU-minutes."]}}